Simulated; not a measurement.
{"formula": "LaMg8Ir4", "space_group": "I4/mmm", "property": "plasma frequency and Fermi velocity", "method": {"name": "r²SCAN", "program": "The DFT code and BoltzTraP2 26.3.1", "known_error": "In our tests on 28 metals, its plasma frequencies missed the measured ones by 13% in the median and were mostly too high, most of all in the magnets Fe and FeSn, at 1.7 and 2.6 times the measured."}, "notes": ["BoltzTraP2 interpolated the bands from 1503 irreducible k-points. The sums over the Fermi surface are at 300 K, without spin–orbit coupling. The plasma frequency is Drude's, unscreened. All electrons are taken to have one mean free path λ, which isn't calculated. Correlations that make electrons heavier are left out."], "structure": {"cell": {"a": 9.179, "c": 5.712}, "sites": [["La", "2a", 0, 0, 0], ["Mg", "8i", 0.3338, 0, 0], ["Mg", "8j", 0.2743, 0.5, 0], ["Ir", "8f", 0.25, 0.25, 0.25]], "relaxed_in": "r²SCAN", "starting_structure": "a calculated one from the Alexandria database"}, "values": {"plasma_frequency_eV": 3.93, "rms_fermi_velocity_1e5_m_per_s": 4.92, "resistivity_times_mean_free_path_1e-16_ohm_m2": 16.9, "lowest_plasma_frequency_eV": 3.06, "highest_plasma_frequency_eV": 4.3, "resistivity_times_mean_free_path_along_best_axis_1e-16_ohm_m2": 14.7, "resistivity_times_mean_free_path_along_worst_axis_1e-16_ohm_m2": 24.2}, "ground_state": {"method": "r²SCAN", "program": "dft", "energy_above_hull_meV_per_atom": 86, "magnetic_order": "none"}, "notes_on_the_results": {"notes": ["The plasma frequency is 4.30 eV in the ab plane and 3.06 along c, with a root mean square of 3.93. On their own k-mesh, these sums have 0.45 states per eV and atom at the Fermi level.", "The resistivity times λ is 14.7 × 10⁻¹⁶ Ω m² in the ab plane and 24.2 along c, with a harmonic mean of 16.9.", "The remaining notes are on the crystal's structure and ground state.", "Spin–orbit coupling takes the ground state's density of states at the Fermi level from 0.46 to 0.57 per eV per atom."]}, "run_times": {"this_property": ["r²SCAN single point with band energies (13 atoms, 180 k-points, bands at 42 k-points): 32 s on 4 vCPUs (Intel Xeon).", "r²SCAN single point with band energies, 9 runs (13 atoms, 180 k-points): from 14 s (bands at 320 k-points) to 49 s (bands at 751 k-points) on 16 vCPUs, summing to 3.8 min.", "BoltzTraP2, band interpolation and Boltzmann transport, 5 runs (13 atoms, 10 bands): from 3 s (42 irreducible k-points) to 17 s (1,503 irreducible k-points) on 4 vCPUs (AMD EPYC), summing to 33 s.", "Together these used 65 vCPU-minutes."]}}